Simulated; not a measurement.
{"formula": "YRhPt2Si2", "space_group": "P-3m1", "property": "plasma frequency and Fermi velocity", "method": {"name": "r²SCAN", "program": "The DFT code and BoltzTraP2 26.3.1", "known_error": "In our tests on 28 metals, its plasma frequencies missed the measured ones by 13% in the median and were mostly too high, most of all in the magnets Fe and FeSn, at 1.7 and 2.6 times the measured."}, "notes": ["BoltzTraP2 interpolated the bands from 656 irreducible k-points. The sums over the Fermi surface are at 300 K, without spin–orbit coupling. The plasma frequency is Drude's, unscreened. All electrons are taken to have one mean free path λ, which isn't calculated. Correlations that make electrons heavier are left out."], "values": {"plasma_frequency_eV": 5.18, "rms_fermi_velocity_1e5_m_per_s": 7.39, "resistivity_times_mean_free_path_1e-16_ohm_m2": 14.6, "lowest_plasma_frequency_eV": 2.16, "highest_plasma_frequency_eV": 6.15, "resistivity_times_mean_free_path_along_best_axis_1e-16_ohm_m2": 10.6, "resistivity_times_mean_free_path_along_worst_axis_1e-16_ohm_m2": 61.9}, "structure": {"cell": {"a": 4.131, "c": 6.75}, "sites": [["Y", "1a", 0, 0, 0], ["Rh", "1b", 0, 0, 0.5], ["Pt", "2d", "1/3", "2/3", 0.2868], ["Si", "2d", "1/3", "2/3", 0.6721]], "relaxed_in": "r²SCAN", "starting_structure": "a calculated one from the Alexandria database"}, "ground_state": {"method": "r²SCAN", "program": "dft", "energy_above_hull_meV_per_atom": 57, "magnetic_order": "none"}, "notes_on_the_results": {"notes": ["The plasma frequency is 6.15 eV in the ab plane and 2.16 along c, with a root mean square of 5.18. On their own k-mesh, these sums have 0.31 states per eV and atom at the Fermi level.", "The resistivity times λ is 10.6 × 10⁻¹⁶ Ω m² in the ab plane and 61.9 along c, with a harmonic mean of 14.6."]}, "run_times": {"this_property": ["r²SCAN single point with band energies, 4 runs (6 atoms, 450 k-points): from 12 s (bands at 94 k-points) to 21 s (bands at 320 k-points) on 4 vCPUs (AMD EPYC), summing to 70 s.", "r²SCAN single point with band energies (6 atoms, 450 k-points, bands at 656 k-points): 10 s on 16 vCPUs (AMD EPYC).", "BoltzTraP2, band interpolation and Boltzmann transport, 3 runs (6 atoms, 4 bands): from 10 s (244 irreducible k-points) to 12 s (94 irreducible k-points) on 4 vCPUs (Intel Xeon), summing to 33 s.", "Together these used 9.5 vCPU-minutes."]}}